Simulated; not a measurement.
{"material": "amorphous Ga₂Zr₂O₇ on GaN", "family": "amorphous insulators on GaN and silicon carbide", "design": {"channel": "GaN", "host": "Zr", "guest": "Ga", "share": 0.5, "nitrogen": 0}, "what": "one periodic stack of amorphous Ga₂Zr₂O₇ and GaN(0001), with two interfaces", "formula": "Ga140Zr20H18N120O79", "method": "Quenched from the melt with the learned potential PET-MAD, and partly relaxed in r²SCAN with the channel's inner planes held. The barriers use this stack's line-up, HSE06 edges for the channel, and dielectric-dependent PBE0 edges for the vibrating glass. The channel is two mirrored halves, whose backs are capped with hydrogen and face each other across a gap.", "check_against_measurements": {"summary": "Barriers for holes were compared with 18 photoemission values from three groups, mostly of simple oxides on GaN. A change of insulator within one group's values was 0.63 eV off, against 1.03 eV for predicting no change, but among the metal oxides alone it was hardly better than predicting no change. Barriers for electrons failed the same check (1.6 eV off, no better than no change), and oxynitrides, the interface's own dipole and the other properties are unchecked.", "properties": {"barrier for holes": {"bar": "missed, with an error in a change of 0.63 eV, where 0.5 was allowed and predicting no change gives 1.03", "least_change_taken_as_resolved": "0.65 eV"}}, "failed": {"barrier for electrons": "an error in a change of 1.63 eV, against a bar of 0.50 and 1.60 for predicting no change"}}, "known_limit": "Against 12 measured cases on GaN and SiC, ten of this method's conduction edges were within about 0.8 eV, as often high as low. MgO's was about 3 eV too low, and that of an oxide of Al and Ti 1.5 eV too high. So a change in the barrier for electrons between insulators was no better than predicting none.", "caveats": ["By our own rule, a cell is partly crystallised if its cations' strongest Bragg peak is over half a perfect crystal's. Glassy ones have 0.15 to 0.4 of it, and some lie between.", "The hybrid's gaps of these glasses can miss those of real films by about 2 eV either way. Silica's is 9.9 eV against a measured 8.9 (Afanas'ev and Stesmans, 2000), and MgO's barriers on GaN are 2.3 eV for holes and 0.1 for electrons, against a measured 1.2 and 2.8 (Supardan and colleagues, 2019)."], "against_photoemission": "This very pair wasn't compared. In the check's Ga₂O₃ on GaN, the insulator's conduction edge over the channel's valence edge is 0.38 eV below one group's measured value, and the barrier for holes is within 0.1 eV of one group's measured value. In the check's ZrO₂ on GaN, the insulator's conduction edge over the channel's valence edge is 0.32 eV below one group's measured value, and the barrier for holes is 0.75 eV above one group's measured value. This design may miss by another amount.", "quench_ps": 14.1, "partly_crystallised": false, "strongest_bragg_peak_of_the_cations": 0.375, "barriers_ev": {"electrons": 1.336, "holes": 1.159}, "r2scan_gap_at_one_k_point_ev": 2.317, "largest_force_left_ev_angstrom": 0.081, "structure_from_learned_potential": {"lattice_angstrom": [[9.567, 5.524, 0.0], [-9.567, 5.524, 0.0], [0.0, 0.0, 46.04]], "sites_fractional": [["Ga", 0.003, 0.5013, 0.6081], ["Ga", 0.1643, 0.8295, 0.6088], ["Ga", 0.9993, 0.0027, 0.6096], ["Ga", 0.1701, 0.3341, 0.6102], ["Ga", 0.3367, 0.6699, 0.6128], ["Ga", 0.333, 0.1636, 0.6083], ["Ga", 0.5021, 0.5, 0.6072], ["Ga", 0.6669, 0.8321, 0.6097], ["Ga", 0.4987, 0.0011, 0.6093], ["Ga", 0.6706, 0.3329, 0.6105], ["Ga", 0.8358, 0.6666, 0.6082], ["Ga", 0.8366, 0.1675, 0.6091], ["N", 0.171, 0.667, 0.5957], ["N", 0.3313, 0.9963, 0.595], ["N", 0.168, 0.1678, 0.5953], ["N", 0.3342, 0.5022, 0.5964], ["N", 0.5017, 0.8347, 0.5963], ["N", 0.5024, 0.3313, 0.5958], ["N", 0.6688, 0.6676, 0.5951], ["N", 0.8323, 0.9988, 0.5957], ["N", 0.6685, 0.1664, 0.5956], ["N", 0.8333, 0.4988, 0.595], ["N", 0.9997, 0.836, 0.5952], ["N", 0.0047, 0.3343, 0.5954], ["Ga", 0.1681, 0.6669, 0.5533], ["Ga", 0.3331, 0.9991, 0.5528], ["Ga", 0.1667, 0.167, 0.5531], ["Ga", 0.3326, 0.5007, 0.5536], ["Ga", 0.4998, 0.8332, 0.5537], ["Ga", 0.5008, 0.3328, 0.5531], ["Ga", 0.6673, 0.6674, 0.5528], ["Ga", 0.8331, 0.9997, 0.5532], ["Ga", 0.6669, 0.1666, 0.5533], ["Ga", 0.8329, 0.4994, 0.5528], ["Ga", 0.0001, 0.8341, 0.553], ["Ga", 0.0009, 0.3334, 0.5531], ["N", 0.0, 0.5, 0.5391], ["N", 0.1667, 0.8333, 0.5391], ["N", 0.0, 0.0, 0.5391], ["N", 0.1667, 0.3333, 0.5391], ["N", 0.3333, 0.6667, 0.5391], ["N", 0.3333, 0.1667, 0.5391], ["N", 0.5, 0.5, 0.5391], ["N", 0.6667, 0.8333, 0.5391], ["N", 0.5, 0.0, 0.5391], ["N", 0.6667, 0.3333, 0.5391], ["N", 0.8333, 0.6667, 0.5391], ["N", 0.8333, 0.1667, 0.5391], ["Ga", 0.0, 0.5, 0.4966], ["Ga", 0.1667, 0.8333, 0.4966], ["Ga", 0.0, 0.0, 0.4966], ["Ga", 0.1667, 0.3333, 0.4966], ["Ga", 0.3333, 0.6667, 0.4966], ["Ga", 0.3333, 0.1667, 0.4966], ["Ga", 0.5, 0.5, 0.4966], ["Ga", 0.6667, 0.8333, 0.4966], ["Ga", 0.5, 0.0, 0.4966], ["Ga", 0.6667, 0.3333, 0.4966], ["Ga", 0.8333, 0.6667, 0.4966], ["Ga", 0.8333, 0.1667, 0.4966], ["N", 0.1667, 0.6667, 0.4827], ["N", 0.3333, 1.0, 0.4827], ["N", 0.1667, 0.1667, 0.4827], ["N", 0.3333, 0.5, 0.4827], ["N", 0.5, 0.8333, 0.4827], ["N", 0.5, 0.3333, 0.4827], ["N", 0.6667, 0.6667, 0.4827], ["N", 0.8333, 1.0, 0.4827], ["N", 0.6667, 0.1667, 0.4827], ["N", 0.8333, 0.5, 0.4827], ["N", 0.0, 0.8333, 0.4827], ["N", 1.0, 0.3333, 0.4827], ["Ga", 0.1667, 0.6667, 0.4402], ["Ga", 0.3333, 1.0, 0.4402], ["Ga", 0.1667, 0.1667, 0.4402], ["Ga", 0.3333, 0.5, 0.4402], ["Ga", 0.5, 0.8333, 0.4402], ["Ga", 0.5, 0.3333, 0.4402], ["Ga", 0.6667, 0.6667, 0.4402], ["Ga", 0.8333, 1.0, 0.4402], ["Ga", 0.6667, 0.1667, 0.4402], ["Ga", 0.8333, 0.5, 0.4402], ["Ga", 0.0, 0.8333, 0.4402], ["Ga", 1.0, 0.3333, 0.4402], ["N", 0.0, 0.5, 0.4263], ["N", 0.1667, 0.8333, 0.4263], ["N", 0.0, 0.0, 0.4263], ["N", 0.1667, 0.3333, 0.4263], ["N", 0.3333, 0.6667, 0.4263], ["N", 0.3333, 0.1667, 0.4263], ["N", 0.5, 0.5, 0.4263], ["N", 0.6667, 0.8333, 0.4263], ["N", 0.5, 0.0, 0.4263], ["N", 0.6667, 0.3333, 0.4263], ["N", 0.8333, 0.6667, 0.4263], ["N", 0.8333, 0.1667, 0.4263], ["Ga", 0.0, 0.5, 0.3838], ["Ga", 0.1667, 0.8333, 0.3838], ["Ga", 0.0, 0.0, 0.3838], ["Ga", 0.1667, 0.3333, 0.3838], ["Ga", 0.3333, 0.6667, 0.3838], ["Ga", 0.3333, 0.1667, 0.3838], ["Ga", 0.5, 0.5, 0.3838], ["Ga", 0.6667, 0.8333, 0.3838], ["Ga", 0.5, 0.0, 0.3838], ["Ga", 0.6667, 0.3333, 0.3838], ["Ga", 0.8333, 0.6667, 0.3838], ["Ga", 0.8333, 0.1667, 0.3838], ["N", 0.1667, 0.6667, 0.3699], ["N", 0.3333, 1.0, 0.3699], ["N", 0.1667, 0.1667, 0.3699], ["N", 0.3333, 0.5, 0.3699], ["N", 0.5, 0.8333, 0.3699], ["N", 0.5, 0.3333, 0.3699], ["N", 0.6667, 0.6667, 0.3699], ["N", 0.8333, 1.0, 0.3699], ["N", 0.6667, 0.1667, 0.3699], ["N", 0.8333, 0.5, 0.3699], ["N", 0.0, 0.8333, 0.3699], ["N", 1.0, 0.3333, 0.3699], ["H", 0.3333, 1.0, 0.3477], ["H", 0.1667, 0.1667, 0.3477], ["H", 0.3333, 0.5, 0.3477], ["H", 0.5, 0.8333, 0.3477], ["H", 0.6667, 0.6667, 0.3477], ["H", 0.6667, 0.1667, 0.3477], ["H", 0.8333, 0.5, 0.3477], ["H", 0.0, 0.8333, 0.3477], ["H", 1.0, 0.3333, 0.3477], ["Ga", 0.9981, 0.4951, 0.9998], ["Ga", 0.1657, 0.8302, 0.0015], ["Ga", 0.9929, 0.9929, 0.0], ["Ga", 0.1615, 0.3253, 0.0016], ["Ga", 0.3273, 0.6599, 0.0016], ["Ga", 0.3275, 0.1646, 0.9983], ["Ga", 0.4958, 0.4982, 0.9982], ["Ga", 0.6638, 0.8316, 0.0007], ["Ga", 0.4966, 0.9985, 0.0007], ["Ga", 0.6598, 0.3273, 0.9992], ["Ga", 0.8297, 0.6625, 0.0008], ["Ga", 0.8302, 0.1669, 0.0029], ["N", 0.1634, 0.663, 0.0146], ["N", 0.3309, 0.0002, 0.0138], ["N", 0.1609, 0.1579, 0.0138], ["N", 0.3303, 0.4951, 0.0141], ["N", 0.4943, 0.8299, 0.0138], ["N", 0.4946, 0.3306, 0.0132], ["N", 0.6637, 0.6647, 0.0138], ["N", 0.8302, 0.9975, 0.0148], ["N", 0.6608, 0.1647, 0.0145], ["N", 0.8289, 0.4935, 0.0129], ["N", 0.996, 0.8287, 0.0142], ["N", 0.9986, 0.331, 0.0154], ["Ga", 0.1662, 0.666, 0.0567], ["Ga", 0.3332, 0.0008, 0.0562], ["Ga", 0.1664, 0.1651, 0.0562], ["Ga", 0.3337, 0.4993, 0.0564], ["Ga", 0.4995, 0.8332, 0.0565], ["Ga", 0.4991, 0.333, 0.0556], ["Ga", 0.6661, 0.6661, 0.0562], ["Ga", 0.8334, 0.9995, 0.0567], ["Ga", 0.6656, 0.1669, 0.0567], ["Ga", 0.8328, 0.4987, 0.0559], ["Ga", 0.9994, 0.8329, 0.0565], ["Ga", 0.0004, 0.3336, 0.057], ["N", 0.0, 0.5, 0.0703], ["N", 0.1667, 0.8333, 0.0703], ["N", 0.0, 0.0, 0.0703], ["N", 0.1667, 0.3333, 0.0703], ["N", 0.3333, 0.6667, 0.0703], ["N", 0.3333, 0.1667, 0.0703], ["N", 0.5, 0.5, 0.0703], ["N", 0.6667, 0.8333, 0.0703], ["N", 0.5, 0.0, 0.0703], ["N", 0.6667, 0.3333, 0.0703], ["N", 0.8333, 0.6667, 0.0703], ["N", 0.8333, 0.1667, 0.0703], ["Ga", 0.0, 0.5, 0.1128], ["Ga", 0.1667, 0.8333, 0.1128], ["Ga", 0.0, 0.0, 0.1128], ["Ga", 0.1667, 0.3333, 0.1128], ["Ga", 0.3333, 0.6667, 0.1128], ["Ga", 0.3333, 0.1667, 0.1128], ["Ga", 0.5, 0.5, 0.1128], ["Ga", 0.6667, 0.8333, 0.1128], ["Ga", 0.5, 0.0, 0.1128], ["Ga", 0.6667, 0.3333, 0.1128], ["Ga", 0.8333, 0.6667, 0.1128], ["Ga", 0.8333, 0.1667, 0.1128], ["N", 0.1667, 0.6667, 0.1267], ["N", 0.3333, 1.0, 0.1267], ["N", 0.1667, 0.1667, 0.1267], ["N", 0.3333, 0.5, 0.1267], ["N", 0.5, 0.8333, 0.1267], ["N", 0.5, 0.3333, 0.1267], ["N", 0.6667, 0.6667, 0.1267], ["N", 0.8333, 1.0, 0.1267], ["N", 0.6667, 0.1667, 0.1267], ["N", 0.8333, 0.5, 0.1267], ["N", 0.0, 0.8333, 0.1267], ["N", 1.0, 0.3333, 0.1267], ["Ga", 0.1667, 0.6667, 0.1692], ["Ga", 0.3333, 1.0, 0.1692], ["Ga", 0.1667, 0.1667, 0.1692], ["Ga", 0.3333, 0.5, 0.1692], ["Ga", 0.5, 0.8333, 0.1692], ["Ga", 0.5, 0.3333, 0.1692], ["Ga", 0.6667, 0.6667, 0.1692], ["Ga", 0.8333, 1.0, 0.1692], ["Ga", 0.6667, 0.1667, 0.1692], ["Ga", 0.8333, 0.5, 0.1692], ["Ga", 0.0, 0.8333, 0.1692], ["Ga", 1.0, 0.3333, 0.1692], ["N", 0.0, 0.5, 0.1831], ["N", 0.1667, 0.8333, 0.1831], ["N", 0.0, 0.0, 0.1831], ["N", 0.1667, 0.3333, 0.1831], ["N", 0.3333, 0.6667, 0.1831], ["N", 0.3333, 0.1667, 0.1831], ["N", 0.5, 0.5, 0.1831], ["N", 0.6667, 0.8333, 0.1831], ["N", 0.5, 0.0, 0.1831], ["N", 0.6667, 0.3333, 0.1831], ["N", 0.8333, 0.6667, 0.1831], ["N", 0.8333, 0.1667, 0.1831], ["Ga", 0.0, 0.5, 0.2256], ["Ga", 0.1667, 0.8333, 0.2256], ["Ga", 0.0, 0.0, 0.2256], ["Ga", 0.1667, 0.3333, 0.2256], ["Ga", 0.3333, 0.6667, 0.2256], ["Ga", 0.3333, 0.1667, 0.2256], ["Ga", 0.5, 0.5, 0.2256], ["Ga", 0.6667, 0.8333, 0.2256], ["Ga", 0.5, 0.0, 0.2256], ["Ga", 0.6667, 0.3333, 0.2256], ["Ga", 0.8333, 0.6667, 0.2256], ["Ga", 0.8333, 0.1667, 0.2256], ["N", 0.1667, 0.6667, 0.2395], ["N", 0.3333, 1.0, 0.2395], ["N", 0.1667, 0.1667, 0.2395], ["N", 0.3333, 0.5, 0.2395], ["N", 0.5, 0.8333, 0.2395], ["N", 0.5, 0.3333, 0.2395], ["N", 0.6667, 0.6667, 0.2395], ["N", 0.8333, 1.0, 0.2395], ["N", 0.6667, 0.1667, 0.2395], ["N", 0.8333, 0.5, 0.2395], ["N", 0.0, 0.8333, 0.2395], ["N", 1.0, 0.3333, 0.2395], ["H", 0.3333, 1.0, 0.2617], ["H", 0.1667, 0.1667, 0.2617], ["H", 0.3333, 0.5, 0.2617], ["H", 0.5, 0.8333, 0.2617], ["H", 0.6667, 0.6667, 0.2617], ["H", 0.6667, 0.1667, 0.2617], ["H", 0.8333, 0.5, 0.2617], ["H", 0.0, 0.8333, 0.2617], ["H", 1.0, 0.3333, 0.2617], ["O", 0.6294, 0.1198, 0.6978], ["Ga", 0.0232, 0.8154, 0.7359], ["Zr", 0.6713, 0.0131, 0.796], ["O", 0.0129, 0.031, 0.6499], ["O", 0.6998, 0.5852, 0.838], ["O", 0.8838, 0.8583, 0.745], ["O", 0.9354, 0.2765, 0.6978], ["O", 0.1739, 0.1864, 0.8767], ["O", 0.1432, 0.0284, 0.8245], ["O", 0.8801, 0.7783, 0.7979], ["O", 0.3706, 0.5135, 0.6999], ["Zr", 0.9886, 0.4867, 0.7304], ["O", 0.4304, 0.4695, 0.8642], ["Zr", 0.6303, 0.2847, 0.7733], ["O", 0.2603, 0.344, 0.8228], ["O", 0.8228, 0.9648, 0.8132], ["O", 0.4881, 0.0002, 0.9597], ["O", 0.6127, 0.0923, 0.7621], ["O", 0.5518, 0.6793, 0.748], ["Zr", 0.4782, 0.8222, 0.9383], ["Ga", 0.357, 0.3951, 0.6707], ["O", 0.2295, 0.5447, 0.7684], ["O", 0.4981, 0.9156, 0.8582], ["O", 0.9917, 0.5058, 0.6477], ["Ga", 0.6028, 0.8593, 0.8803], ["Zr", 0.4937, 0.4576, 0.8244], ["O", 0.1274, 0.815, 0.6481], ["Zr", 0.1977, 0.3777, 0.8626], ["O", 0.8047, 0.0321, 0.7631], ["Zr", 0.1569, 0.6696, 0.8763], ["O", 0.1691, 0.3128, 0.9618], ["O", 0.9881, 0.591, 0.8498], ["O", 0.0043, 0.1809, 0.9184], ["Zr", 0.5025, 0.1762, 0.6771], ["O", 0.7524, 0.3836, 0.8667], ["O", 0.6782, 0.314, 0.6512], ["Ga", 0.0172, 0.1886, 0.6722], ["Zr", 0.0124, 0.8086, 0.9375], ["O", 0.822, 0.1692, 0.9636], ["O", 0.0245, 0.8038, 0.6964], ["O", 0.5146, 0.7056, 0.9068], ["O", 0.7737, 0.3342, 0.7417], ["O", 0.7396, 0.9613, 0.7071], ["O", 0.9688, 0.6431, 0.7528], ["Ga", 0.6727, 0.6595, 0.6642], ["O", 0.4766, 0.8303, 0.7963], ["O", 0.3334, 0.8088, 0.9085], ["O", 0.0143, 0.335, 0.8456], ["O", 0.5178, 0.5112, 0.9589], ["Zr", 0.5141, 0.474, 0.7307], ["O", 0.9667, 0.9682, 0.9592], ["Ga", 0.9311, 0.973, 0.7794], ["O", 0.8096, 0.4501, 0.7987], ["Zr", 0.5799, 0.9218, 0.6767], ["Zr", 0.8188, 0.5838, 0.873], ["O", 0.6673, 0.8184, 0.6507], ["O", 0.1715, 0.968, 0.7517], ["O", 0.4975, 0.0153, 0.6497], ["Zr", 0.2696, 0.1497, 0.7326], ["O", 0.2809, 0.6201, 0.8511], ["O", 0.9, 0.82, 0.8639], ["Ga", 0.1602, 0.354, 0.7636], ["Zr", 0.7821, 0.1514, 0.7313], ["Zr", 0.8335, 0.0387, 0.9394], ["O", 0.1548, 0.8222, 0.962], ["O", 0.8618, 0.1855, 0.649], ["O", 0.6504, 0.4998, 0.765], ["O", 0.1847, 0.3297, 0.6517], ["O", 0.5134, 0.5075, 0.6474], ["O", 0.831, 0.6503, 0.9598], ["O", 0.1118, 0.155, 0.775], ["O", 0.874, 0.492, 0.695], ["O", 0.2233, 0.8845, 0.8661], ["O", 0.6691, 0.9778, 0.9109], ["O", 0.8273, 0.6598, 0.6488], ["Ga", 0.8555, 0.3447, 0.6682], ["O", 0.3311, 0.6493, 0.9601], ["Ga", 0.6652, 0.4988, 0.9454], ["O", 0.3665, 0.7002, 0.6517], ["O", 0.4498, 0.8079, 0.7051], ["Ga", 0.4148, 0.6633, 0.7726], ["Ga", 0.4451, 0.7351, 0.8321], ["O", 0.301, 0.4002, 0.9127], ["Zr", 0.1676, 0.4708, 0.939], ["O", 0.4452, 0.2701, 0.8047], ["Ga", 0.3141, 0.6401, 0.6896], ["Ga", 0.8308, 0.6102, 0.7807], ["Zr", 0.1029, 0.9767, 0.8649], ["Ga", 0.4777, 0.15, 0.942], ["O", 0.6585, 0.8588, 0.9613], ["O", 0.1477, 0.5945, 0.7052], ["O", 0.6742, 0.6475, 0.7037], ["Zr", 0.1516, 0.9867, 0.6721], ["O", 0.9873, 0.316, 0.752], ["O", 0.6336, 0.3207, 0.9578], ["O", 0.0297, 0.4871, 0.9612], ["O", 0.3254, 0.1627, 0.9573], ["O", 0.113, 0.9818, 0.9119], ["Zr", 0.8617, 0.3715, 0.8345], ["Ga", 0.4854, 0.5278, 0.9019], ["Ga", 0.4004, 0.968, 0.8836], ["O", 0.1268, 0.1369, 0.6995], ["O", 0.3174, 0.0471, 0.6999], ["Ga", 0.976, 0.6492, 0.6698], ["O", 0.4681, 0.6029, 0.8064], ["O", 0.319, 0.3575, 0.7488], ["Zr", 0.184, 0.1879, 0.9247], ["O", 0.3302, 0.1442, 0.6483], ["O", 0.6584, 0.5343, 0.9062], ["O", 0.6234, 0.7783, 0.8483], ["O", 0.9873, 0.6786, 0.9037], ["O", 0.1302, 0.4957, 0.8974], ["Ga", 0.7867, 0.7918, 0.8307], ["O", 0.4537, 0.3309, 0.6942], ["Ga", 0.2453, 0.1861, 0.8048], ["O", 0.7081, 0.1913, 0.8141], ["O", 0.4788, 0.2533, 0.7442], ["O", 0.4534, 0.1268, 0.9034], ["Ga", 0.714, 0.8051, 0.7271]]}, "structure_after_r2scan": {"lattice_angstrom": [[9.567, 5.524, 0.0], [-9.567, 5.524, 0.0], [0.0, 0.0, 46.04]], "sites_fractional": [["Ga", 0.0037, 0.5033, 0.6085], ["Ga", 0.1659, 0.8321, 0.6087], ["Ga", 0.0007, 0.0049, 0.6098], ["Ga", 0.1724, 0.3367, 0.6102], ["Ga", 0.3337, 0.6668, 0.6116], ["Ga", 0.3348, 0.1661, 0.6082], ["Ga", 0.5039, 0.5036, 0.6071], ["Ga", 0.668, 0.8353, 0.609], ["Ga", 0.5007, 0.0048, 0.6097], ["Ga", 0.6723, 0.3366, 0.6104], ["Ga", 0.8375, 0.6693, 0.6083], ["Ga", 0.8366, 0.1691, 0.6097], ["N", 0.1699, 0.6688, 0.5952], ["N", 0.3333, 0.9985, 0.595], ["N", 0.1692, 0.1694, 0.5954], ["N", 0.3356, 0.5015, 0.5953], ["N", 0.5007, 0.836, 0.5966], ["N", 0.504, 0.3342, 0.5959], ["N", 0.671, 0.671, 0.5949], ["N", 0.8344, 0.0022, 0.5956], ["N", 0.6703, 0.1697, 0.5956], ["N", 0.8347, 0.5018, 0.5949], ["N", 0.0013, 0.8385, 0.5952], ["N", 0.0049, 0.3354, 0.5961], ["Ga", 0.1676, 0.6671, 0.5532], ["Ga", 0.3334, 0.9993, 0.5529], ["Ga", 0.1669, 0.1672, 0.5532], ["Ga", 0.3328, 0.5002, 0.5532], ["Ga", 0.4995, 0.8335, 0.5538], ["Ga", 0.501, 0.3332, 0.5532], ["Ga", 0.6677, 0.6677, 0.5527], ["Ga", 0.8337, 0.0004, 0.5532], ["Ga", 0.6672, 0.1671, 0.5534], ["Ga", 0.833, 0.4998, 0.5529], ["Ga", 0.0003, 0.8345, 0.5531], ["Ga", 0.001, 0.3335, 0.5534], ["N", 0.0, 0.5, 0.5391], ["N", 0.1667, 0.8333, 0.5391], ["N", 0.0, 0.0, 0.5391], ["N", 0.1667, 0.3333, 0.5391], ["N", 0.3333, 0.6667, 0.5391], ["N", 0.3333, 0.1667, 0.5391], ["N", 0.5, 0.5, 0.5391], ["N", 0.6667, 0.8333, 0.5391], ["N", 0.5, 0.0, 0.5391], ["N", 0.6667, 0.3333, 0.5391], ["N", 0.8333, 0.6667, 0.5391], ["N", 0.8333, 0.1667, 0.5391], ["Ga", 0.0, 0.5, 0.4966], ["Ga", 0.1667, 0.8333, 0.4966], ["Ga", 0.0, 0.0, 0.4966], ["Ga", 0.1667, 0.3333, 0.4966], ["Ga", 0.3333, 0.6667, 0.4966], ["Ga", 0.3333, 0.1667, 0.4966], ["Ga", 0.5, 0.5, 0.4966], ["Ga", 0.6667, 0.8333, 0.4966], ["Ga", 0.5, 0.0, 0.4966], ["Ga", 0.6667, 0.3333, 0.4966], ["Ga", 0.8333, 0.6667, 0.4966], ["Ga", 0.8333, 0.1667, 0.4966], ["N", 0.1667, 0.6667, 0.4827], ["N", 0.3333, 1.0, 0.4827], ["N", 0.1667, 0.1667, 0.4827], ["N", 0.3333, 0.5, 0.4827], ["N", 0.5, 0.8333, 0.4827], ["N", 0.5, 0.3333, 0.4827], ["N", 0.6667, 0.6667, 0.4827], ["N", 0.8333, 1.0, 0.4827], ["N", 0.6667, 0.1667, 0.4827], ["N", 0.8333, 0.5, 0.4827], ["N", 0.0, 0.8333, 0.4827], ["N", 1.0, 0.3333, 0.4827], ["Ga", 0.1667, 0.6667, 0.4402], ["Ga", 0.3333, 1.0, 0.4402], ["Ga", 0.1667, 0.1667, 0.4402], ["Ga", 0.3333, 0.5, 0.4402], ["Ga", 0.5, 0.8333, 0.4402], ["Ga", 0.5, 0.3333, 0.4402], ["Ga", 0.6667, 0.6667, 0.4402], ["Ga", 0.8333, 1.0, 0.4402], ["Ga", 0.6667, 0.1667, 0.4402], ["Ga", 0.8333, 0.5, 0.4402], ["Ga", 0.0, 0.8333, 0.4402], ["Ga", 1.0, 0.3333, 0.4402], ["N", 0.0, 0.5, 0.4263], ["N", 0.1667, 0.8333, 0.4263], ["N", 0.0, 0.0, 0.4263], ["N", 0.1667, 0.3333, 0.4263], ["N", 0.3333, 0.6667, 0.4263], ["N", 0.3333, 0.1667, 0.4263], ["N", 0.5, 0.5, 0.4263], ["N", 0.6667, 0.8333, 0.4263], ["N", 0.5, 0.0, 0.4263], ["N", 0.6667, 0.3333, 0.4263], ["N", 0.8333, 0.6667, 0.4263], ["N", 0.8333, 0.1667, 0.4263], ["Ga", 0.0, 0.5, 0.3838], ["Ga", 0.1667, 0.8333, 0.3838], ["Ga", 0.0, 0.0, 0.3838], ["Ga", 0.1667, 0.3333, 0.3838], ["Ga", 0.3333, 0.6667, 0.3838], ["Ga", 0.3333, 0.1667, 0.3838], ["Ga", 0.5, 0.5, 0.3838], ["Ga", 0.6667, 0.8333, 0.3838], ["Ga", 0.5, 0.0, 0.3838], ["Ga", 0.6667, 0.3333, 0.3838], ["Ga", 0.8333, 0.6667, 0.3838], ["Ga", 0.8333, 0.1667, 0.3838], ["N", 0.1667, 0.6667, 0.3699], ["N", 0.3333, 1.0, 0.3699], ["N", 0.1667, 0.1667, 0.3699], ["N", 0.3333, 0.5, 0.3699], ["N", 0.5, 0.8333, 0.3699], ["N", 0.5, 0.3333, 0.3699], ["N", 0.6667, 0.6667, 0.3699], ["N", 0.8333, 1.0, 0.3699], ["N", 0.6667, 0.1667, 0.3699], ["N", 0.8333, 0.5, 0.3699], ["N", 0.0, 0.8333, 0.3699], ["N", 1.0, 0.3333, 0.3699], ["H", 0.3333, 1.0, 0.3477], ["H", 0.1667, 0.1667, 0.3477], ["H", 0.3333, 0.5, 0.3477], ["H", 0.5, 0.8333, 0.3477], ["H", 0.6667, 0.6667, 0.3477], ["H", 0.6667, 0.1667, 0.3477], ["H", 0.8333, 0.5, 0.3477], ["H", 0.0, 0.8333, 0.3477], ["H", 1.0, 0.3333, 0.3477], ["Ga", 1.0, 0.4968, 0.9995], ["Ga", 0.1673, 0.8318, 0.0013], ["Ga", 0.994, 0.9941, 0.9998], ["Ga", 0.1631, 0.3267, 0.0011], ["Ga", 0.3292, 0.6617, 0.0013], ["Ga", 0.3292, 0.1663, 0.9981], ["Ga", 0.4978, 0.4995, 0.998], ["Ga", 0.6654, 0.8333, 0.0005], ["Ga", 0.498, 0.0003, 0.0006], ["Ga", 0.6616, 0.3292, 0.9991], ["Ga", 0.8318, 0.6644, 0.0005], ["Ga", 0.8318, 0.1685, 0.0027], ["N", 0.1652, 0.6646, 0.0145], ["N", 0.3324, 0.0019, 0.0137], ["N", 0.1624, 0.1595, 0.0136], ["N", 0.3319, 0.4965, 0.0138], ["N", 0.496, 0.8317, 0.0137], ["N", 0.4963, 0.3319, 0.0132], ["N", 0.6656, 0.6664, 0.0136], ["N", 0.8319, 0.9991, 0.0147], ["N", 0.6625, 0.1663, 0.0144], ["N", 0.8307, 0.4952, 0.0128], ["N", 0.9978, 0.8303, 0.0141], ["N", 0.0006, 0.3327, 0.0152], ["Ga", 0.1664, 0.6662, 0.0566], ["Ga", 0.3334, 0.0011, 0.0561], ["Ga", 0.1664, 0.1654, 0.0561], ["Ga", 0.3338, 0.4995, 0.0562], ["Ga", 0.4996, 0.8334, 0.0564], ["Ga", 0.4993, 0.3332, 0.0556], ["Ga", 0.6662, 0.6664, 0.056], ["Ga", 0.8335, 0.9997, 0.0567], ["Ga", 0.6658, 0.1671, 0.0567], ["Ga", 0.833, 0.4989, 0.0559], ["Ga", 0.9995, 0.8331, 0.0564], ["Ga", 0.0007, 0.3339, 0.0569], ["N", 0.0, 0.5, 0.0703], ["N", 0.1667, 0.8333, 0.0703], ["N", 0.0, 0.0, 0.0703], ["N", 0.1667, 0.3333, 0.0703], ["N", 0.3333, 0.6667, 0.0703], ["N", 0.3333, 0.1667, 0.0703], ["N", 0.5, 0.5, 0.0703], ["N", 0.6667, 0.8333, 0.0703], ["N", 0.5, 0.0, 0.0703], ["N", 0.6667, 0.3333, 0.0703], ["N", 0.8333, 0.6667, 0.0703], ["N", 0.8333, 0.1667, 0.0703], ["Ga", 0.0, 0.5, 0.1128], ["Ga", 0.1667, 0.8333, 0.1128], ["Ga", 0.0, 0.0, 0.1128], ["Ga", 0.1667, 0.3333, 0.1128], ["Ga", 0.3333, 0.6667, 0.1128], ["Ga", 0.3333, 0.1667, 0.1128], ["Ga", 0.5, 0.5, 0.1128], ["Ga", 0.6667, 0.8333, 0.1128], ["Ga", 0.5, 0.0, 0.1128], ["Ga", 0.6667, 0.3333, 0.1128], ["Ga", 0.8333, 0.6667, 0.1128], ["Ga", 0.8333, 0.1667, 0.1128], ["N", 0.1667, 0.6667, 0.1267], ["N", 0.3333, 1.0, 0.1267], ["N", 0.1667, 0.1667, 0.1267], ["N", 0.3333, 0.5, 0.1267], ["N", 0.5, 0.8333, 0.1267], ["N", 0.5, 0.3333, 0.1267], ["N", 0.6667, 0.6667, 0.1267], ["N", 0.8333, 1.0, 0.1267], ["N", 0.6667, 0.1667, 0.1267], ["N", 0.8333, 0.5, 0.1267], ["N", 0.0, 0.8333, 0.1267], ["N", 1.0, 0.3333, 0.1267], ["Ga", 0.1667, 0.6667, 0.1692], ["Ga", 0.3333, 1.0, 0.1692], ["Ga", 0.1667, 0.1667, 0.1692], ["Ga", 0.3333, 0.5, 0.1692], ["Ga", 0.5, 0.8333, 0.1692], ["Ga", 0.5, 0.3333, 0.1692], ["Ga", 0.6667, 0.6667, 0.1692], ["Ga", 0.8333, 1.0, 0.1692], ["Ga", 0.6667, 0.1667, 0.1692], ["Ga", 0.8333, 0.5, 0.1692], ["Ga", 0.0, 0.8333, 0.1692], ["Ga", 1.0, 0.3333, 0.1692], ["N", 0.0, 0.5, 0.1831], ["N", 0.1667, 0.8333, 0.1831], ["N", 0.0, 0.0, 0.1831], ["N", 0.1667, 0.3333, 0.1831], ["N", 0.3333, 0.6667, 0.1831], ["N", 0.3333, 0.1667, 0.1831], ["N", 0.5, 0.5, 0.1831], ["N", 0.6667, 0.8333, 0.1831], ["N", 0.5, 0.0, 0.1831], ["N", 0.6667, 0.3333, 0.1831], ["N", 0.8333, 0.6667, 0.1831], ["N", 0.8333, 0.1667, 0.1831], ["Ga", 0.0, 0.5, 0.2256], ["Ga", 0.1667, 0.8333, 0.2256], ["Ga", 0.0, 0.0, 0.2256], ["Ga", 0.1667, 0.3333, 0.2256], ["Ga", 0.3333, 0.6667, 0.2256], ["Ga", 0.3333, 0.1667, 0.2256], ["Ga", 0.5, 0.5, 0.2256], ["Ga", 0.6667, 0.8333, 0.2256], ["Ga", 0.5, 0.0, 0.2256], ["Ga", 0.6667, 0.3333, 0.2256], ["Ga", 0.8333, 0.6667, 0.2256], ["Ga", 0.8333, 0.1667, 0.2256], ["N", 0.1667, 0.6667, 0.2395], ["N", 0.3333, 1.0, 0.2395], ["N", 0.1667, 0.1667, 0.2395], ["N", 0.3333, 0.5, 0.2395], ["N", 0.5, 0.8333, 0.2395], ["N", 0.5, 0.3333, 0.2395], ["N", 0.6667, 0.6667, 0.2395], ["N", 0.8333, 1.0, 0.2395], ["N", 0.6667, 0.1667, 0.2395], ["N", 0.8333, 0.5, 0.2395], ["N", 0.0, 0.8333, 0.2395], ["N", 1.0, 0.3333, 0.2395], ["H", 0.3333, 1.0, 0.2617], ["H", 0.1667, 0.1667, 0.2617], ["H", 0.3333, 0.5, 0.2617], ["H", 0.5, 0.8333, 0.2617], ["H", 0.6667, 0.6667, 0.2617], ["H", 0.6667, 0.1667, 0.2617], ["H", 0.8333, 0.5, 0.2617], ["H", 0.0, 0.8333, 0.2617], ["H", 1.0, 0.3333, 0.2617], ["O", 0.6544, 0.1547, 0.6973], ["Ga", 0.0317, 0.8299, 0.7363], ["Zr", 0.6799, 0.0266, 0.7968], ["O", 0.0157, 0.0349, 0.6501], ["O", 0.7068, 0.5956, 0.8381], ["O", 0.8917, 0.8723, 0.7455], ["O", 0.9496, 0.2925, 0.6968], ["O", 0.1815, 0.1945, 0.8767], ["O", 0.1531, 0.0396, 0.8245], ["O", 0.8884, 0.7894, 0.7983], ["O", 0.3771, 0.5323, 0.7012], ["Zr", 0.006, 0.509, 0.7305], ["O", 0.4379, 0.4791, 0.8642], ["Zr", 0.6364, 0.3029, 0.7716], ["O", 0.2689, 0.355, 0.8228], ["O", 0.8294, 0.975, 0.8135], ["O", 0.4916, 0.0047, 0.9595], ["O", 0.6263, 0.1122, 0.7628], ["O", 0.5592, 0.6983, 0.7471], ["Zr", 0.4814, 0.8273, 0.9383], ["Ga", 0.3602, 0.423, 0.6701], ["O", 0.2397, 0.5596, 0.7679], ["O", 0.5037, 0.9234, 0.8581], ["O", 0.9858, 0.5076, 0.6477], ["Ga", 0.6075, 0.8662, 0.8804], ["Zr", 0.5017, 0.4693, 0.8242], ["O", 0.1338, 0.8216, 0.6483], ["Zr", 0.206, 0.388, 0.8628], ["O", 0.8185, 0.0532, 0.7643], ["Zr", 0.1623, 0.6775, 0.8757], ["O", 0.171, 0.3173, 0.9613], ["O", 0.994, 0.6022, 0.8495], ["O", 0.0066, 0.1811, 0.9178], ["Zr", 0.506, 0.1905, 0.6776], ["O", 0.7604, 0.3943, 0.8672], ["O", 0.6801, 0.3255, 0.651], ["Ga", 0.0214, 0.1941, 0.673], ["Zr", 0.0177, 0.8147, 0.9374], ["O", 0.8266, 0.1738, 0.9635], ["O", 0.0301, 0.8152, 0.6967], ["O", 0.521, 0.7129, 0.9069], ["O", 0.7905, 0.3551, 0.7425], ["O", 0.765, 0.9877, 0.7084], ["O", 0.9794, 0.6584, 0.7534], ["Ga", 0.6793, 0.6737, 0.6639], ["O", 0.4848, 0.8435, 0.7964], ["O", 0.3401, 0.8162, 0.9081], ["O", 0.0253, 0.3491, 0.8455], ["O", 0.5214, 0.5131, 0.9587], ["Zr", 0.5205, 0.4901, 0.7293], ["O", 0.9683, 0.9701, 0.959], ["Ga", 0.9389, 0.9865, 0.7799], ["O", 0.8095, 0.4584, 0.7992], ["Zr", 0.6278, 0.9689, 0.6755], ["Zr", 0.8245, 0.5931, 0.8731], ["O", 0.6731, 0.8317, 0.6499], ["O", 0.18, 0.9836, 0.7517], ["O", 0.5111, 0.0285, 0.6498], ["Zr", 0.275, 0.1644, 0.7323], ["O", 0.2877, 0.6299, 0.8506], ["O", 0.9061, 0.8312, 0.8641], ["Ga", 0.1722, 0.3692, 0.7644], ["Zr", 0.8011, 0.176, 0.733], ["Zr", 0.8361, 0.0429, 0.9392], ["O", 0.1602, 0.8278, 0.9618], ["O", 0.8487, 0.1745, 0.6501], ["O", 0.66, 0.5162, 0.7636], ["O", 0.1862, 0.328, 0.6514], ["O", 0.5204, 0.522, 0.6471], ["O", 0.8355, 0.6548, 0.9596], ["O", 0.1207, 0.1697, 0.7751], ["O", 0.8837, 0.5051, 0.6959], ["O", 0.2294, 0.8923, 0.8657], ["O", 0.6723, 0.9845, 0.911], ["O", 0.833, 0.6702, 0.6489], ["Ga", 0.8528, 0.3504, 0.6697], ["O", 0.3349, 0.6537, 0.9599], ["Ga", 0.6704, 0.5032, 0.9453], ["O", 0.3261, 0.6376, 0.6497], ["O", 0.4771, 0.8321, 0.6972], ["Ga", 0.4244, 0.6791, 0.7728], ["Ga", 0.4523, 0.7466, 0.832], ["O", 0.3046, 0.4076, 0.9124], ["Zr", 0.1712, 0.4769, 0.9388], ["O", 0.4538, 0.2848, 0.8028], ["Ga", 0.3257, 0.6627, 0.6886], ["Ga", 0.838, 0.6216, 0.781], ["Zr", 0.1096, 0.9857, 0.8647], ["Ga", 0.4816, 0.1547, 0.9419], ["O", 0.661, 0.8622, 0.9612], ["O", 0.1642, 0.6289, 0.7058], ["O", 0.6813, 0.6651, 0.7033], ["Zr", 0.1573, 0.9944, 0.6722], ["O", 0.0034, 0.3349, 0.7509], ["O", 0.6371, 0.3245, 0.9577], ["O", 0.0328, 0.493, 0.961], ["O", 0.3286, 0.1666, 0.9571], ["O", 0.1199, 0.9878, 0.9117], ["Zr", 0.8686, 0.3819, 0.8347], ["Ga", 0.4902, 0.5345, 0.9021], ["Ga", 0.4054, 0.9753, 0.8834], ["O", 0.13, 0.1428, 0.7], ["O", 0.3239, 0.06, 0.7002], ["Ga", 0.9823, 0.6585, 0.6701], ["O", 0.4763, 0.614, 0.8059], ["O", 0.3282, 0.371, 0.7488], ["Zr", 0.1885, 0.1932, 0.9243], ["O", 0.3354, 0.1449, 0.6479], ["O", 0.6636, 0.5413, 0.9063], ["O", 0.6292, 0.7869, 0.8483], ["O", 0.9936, 0.6867, 0.9035], ["O", 0.1368, 0.5052, 0.8974], ["Ga", 0.7938, 0.8023, 0.8309], ["O", 0.4531, 0.3465, 0.6927], ["Ga", 0.2536, 0.1972, 0.8047], ["O", 0.72, 0.1977, 0.8171], ["O", 0.4912, 0.2708, 0.7412], ["O", 0.4574, 0.1338, 0.9033], ["Ga", 0.7237, 0.8222, 0.7271]]}, "definitions": "The barrier for holes is the channel's valence edge less the insulator's, and that for electrons is the insulator's conduction edge less the channel's. By our own rule, the glass's valence edge passes over one filled level for every 20 anions, which in oxides usually puts it 0.2 to 0.7 eV under the highest, and with nitrogen can put it further. Its conduction edge passes over up to as many empty levels that are spread over fewer than ten atoms.", "run_times": ["r²SCAN and HSE06 on the channel's crystal (4 atoms): 11 s on 16 vCPUs (Intel Xeon).", "melt, quench and vibrations of the glass with PET-MAD, 6 runs (110 atoms): 1,661 to 1,994 s each on 4 vCPUs (AMD EPYC).", "r²SCAN relaxation of the glass in the DFT code, 6 runs (110 atoms): 145 to 671 s each on 16 vCPUs (AMD EPYC, Intel Xeon).", "levels of the glass in the DFT code, once with HSE06 and twice with dielectric-dependent PBE0, 6 runs (110 atoms): 253 to 833 s each on 16 vCPUs (AMD EPYC, Intel Xeon).", "melt and quench of the insulator on the channel with PET-MAD, 10 runs (287 atoms): 957 to 2,162 s each on 16 vCPUs (AMD EPYC).", "r²SCAN relaxation of the stack in the DFT code, 10 runs (377 atoms): 324 to 609 s each on 16 vCPUs (AMD EPYC, Intel Xeon)."]}